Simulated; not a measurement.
{"formula": "U(P2S6)2", "space_group": "I4_1/a", "property": "surface energy and band edges", "of": {"face": "(1 1 0)", "termination": "half a plane of S, with half a plane of S at 0.39 Å, S at 0.69 Å, P at 0.79 Å, P at 0.89 Å, S at 1.58 Å, S at 1.74 Å, S at 2.19 Å, U at 2.52 Å, S at 2.85 Å, S at 3.30 Å, S at 3.46 Å, P at 4.15 Å, P at 4.25 Å, S at 4.35 Å and 2 S at 4.61 Å beneath it as cut"}, "method": {"name": "r²SCAN+rVV10 on a slab, with HSE06 for the band edges that are marked so", "program": "dft", "known_error": "Magnets with a gap are untested, and on ten faces of other crystals ionisation energies were on average 0.8 eV too low in r²SCAN and 0.4 eV off in HSE06, and up to 1.7 and 1.1 too low."}, "notes": ["The slab was started in the crystal's magnetic order, and no other was tried at the face.", "Its f electrons can settle in other orbitals than the crystal's, which isn't checked directly. In our tests that moved a metal's surface energy by about 0.1 J/m², and made an oxide's far too high.", "The moments are sizes, for each element's outermost atoms, however deep those lie. Each is within a sphere whose radius is about 0.4 of its atom's shortest bond, so a change in that bond at the face changes the value by that alone.", "The cut isn't flat, but goes round some atoms.", "The cut breaks 4.4 P–S (2.12 Å) bonds per nm², for the two new faces together.", "The slab's atoms weren't shaken in DFT, so any distortion that orders the orbitals at the face may have been missed. In our tests with a U on six faces whose ions have a choice of orbitals, shaking lowered two surface energies, by 12 and 23%.", "The slab is bare and stoichiometric. A learned potential (PET-OMat) chose its cut and starting positions, from which r²SCAN+rVV10 relaxed it, with its middle held. A reconstruction may have been missed.", "The remaining notes are on the crystal's structure and ground state.", "A partly filled 5f shell has several states in r²SCAN, and a calculation can end in one that is up to 0.1 eV per atom above the lowest, with another gap and another ranking of the magnetic orders.", "The ground state's moments on uranium are the spins alone, without the orbital moments that spin–orbit coupling brings. The real moments on uranium, and their order, may be quite different, or they may vanish.", "r²SCAN puts the filled 5f levels of uranium too high and the empty ones too low, so the real gap may be much wider than r²SCAN's.", "With spin–orbit coupling a gap in r²SCAN+rVV10 is usually too narrow, so it needn't be nearer the real one than the gap without.", "r²SCAN+rVV10 can choose the wrong magnetic order, or give one to a crystal that really has none."], "caution": "Some of these results are doubtful; see the notes after them.", "values": {"surface_energy_J_per_m2": 0.31, "ionisation_energy_eV": 6.1, "electron_affinity_eV": 5.27, "ionisation_energy_hse06_eV": 7.1, "electron_affinity_hse06_eV": 4.43, "gap_at_face_eV": 0.83, "tensile_surface_stress_averaged_over_directions_N_per_m": 0.2, "outer_atoms_move_out_from_slab_middle_A": {"S": -0.04}, "moment_within_spheres_of_topmost_atoms_μB": {"U": 1.91}, "their_moment_within_spheres_in_the_crystal_μB": {"U": 1.88}}, "structure": {"origin_choice": 2, "cell": {"a": 12.915, "c": 9.859}, "sites": [["U", "4a", 0, 0.25, 0.125], ["P", "16f", 0.0054, 0.0661, 0.3805], ["S", "16f", 0.0654, 0.4175, 0.5741], ["S", "16f", 0.082, 0.3687, 0.9029], ["S", "16f", 0.0955, 0.4305, 0.2272]], "relaxed_in": "r²SCAN+rVV10", "starting_structure": "a calculated one from the Materials Project", "slab": {"atoms": 102, "thickness_A": 27.4, "surface_cell": {"a": 9.86, "b": 10.37, "gamma": 61.6}}}, "ground_state": {"method": "r²SCAN+rVV10", "program": "dft", "energy_above_hull_meV_per_atom": 0, "magnetic_order": "ferromagnetic", "kind_of_order_is_decided_in_this_method": false}, "notes_on_the_results": {"notes": ["Relaxing moves S atoms by up to 1.8 Å, so the values are of a face that has rearranged, and may no longer end as it was cut.", "The values leave out spin–orbit coupling, which takes the crystal's gap from 0.83 to 0.64 eV, and can move both band edges.", "The remaining notes are on the crystal's structure and ground state.", "The magnetic order is undecided, since the lowest states are too close to rank with confidence.", "A distortion to a lower symmetry strains the crystal by up to 0.3% and shifts atoms by up to 0.02 Å, which is averaged out in the structure that is given."]}, "run_times": {"this_property": ["The learned potential PET-OMat, first guess at the structure, which DFT may not use (34 atoms): 9 s on 4 vCPUs (AMD EPYC).", "The learned potential PET-OMat, screening and relaxations of candidate slabs, 4 runs: from 1.8 min (at most 96 atoms, 1 face) to 10 min (at most 200 atoms, 12 faces) on 16 vCPUs, summing to 18 min.", "r²SCAN+rVV10 relaxation in a fixed cell, 6 runs (spin-polarised, cell with vacuum): from 2.9 min (68 atoms, 6 k-points, 7 steps) to 8.4 min (102 atoms, 9 k-points, 8 steps) on 16 vCPUs (AMD EPYC), summing to 33 min.", "r²SCAN+rVV10 single point, 12 runs (spin-polarised): from 19 s (34 atoms, 36 k-points) to 4.9 min (102 atoms, 9 k-points, cell with vacuum) on 16 vCPUs (AMD EPYC), summing to 20 min.", "r²SCAN+rVV10 single point with band energies, 5 runs (spin-polarised): from 18 s (34 atoms, 3×3×3 k-mesh, bands at 1 k-point) to 7.1 min (102 atoms, 9 k-points, bands at 14 k-points, cell with vacuum) on 16 vCPUs (AMD EPYC), summing to 17 min.", "HSE06 single point with band energies, 2 runs (34 atoms, 16 k-points, bands at 2 k-points, spin-polarised): 12 to 16 min each on 32 vCPUs (AMD EPYC).", "PBEsol+U single point, 2 runs (34 atoms, 9 k-points, spin-polarised): 38 to 89 s each on 4 vCPUs (AMD EPYC).", "PBEsol+U search for the lowest filling of the orbitals (34 atoms, 9 k-points, spin-polarised, light settings): 5.6 min on 4 vCPUs (AMD EPYC).", "HSE06 single point, 3 runs (68 atoms, 4 k-points, spin-polarised, cell with vacuum): 3.0 to 4.0 h each on 32 vCPUs (AMD EPYC), summing to 11 h.", "Together these used 385 vCPU-hours.", "These runs were for 3 cuts of its faces together."]}}